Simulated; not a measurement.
{"formula": "InCl", "space_group": "Cmcm", "property": "large polarons", "method": {"name": "r²SCAN+rVV10, by Fröhlich's model and Feynman's solution of it, from the band masses, the Born charges and the vibrations at Γ, with the response to a field in r²SCAN", "program": "dft", "known_error": "In our tests on six simple semiconductors and halides, the electrons' coupling lay within 20% of the value that follows from measurements in five (listed by Devreese, arXiv:cond-mat/0004497) and was half of it in CuCl (whose measured phonon we took from memory), and holes, edges of d or f bands and compounds of Pb, Bi or Po weren't tested."}, "notes": ["Spin–orbit coupling is left out. Where an edge is made of the levels of In, other than s levels, it can change that carrier's mass severalfold, and the other values change with the mass.", "Masses are in electron masses, at the polar phonons' energy from each band edge, and α is the Fröhlich coupling. The model leaves out short-range forces, which can trap a carrier whatever its α.", "Here k is in the reciprocal vectors of the cell that is given.", "The remaining notes are on the crystal's structure and ground state.", "The gap of a halide in r²SCAN+rVV10 is typically 25 to 35% too narrow, by our tests."], "caution": "Some of these results are doubtful; see the notes after them.", "structure": {"cell": {"a": 4.187, "b": 12.122, "c": 4.434}, "sites": [["In", "4c", 0, 0.1075, 0.25], ["Cl", "4c", 0, 0.3395, 0.25]], "relaxed_in": "r²SCAN+rVV10", "starting_structure": "a calculated one from the Materials Project"}, "values": {"electron_frohlich_coupling": 2.24, "electron_polaron_binding_meV": 47, "electron_polaron_mass_m_e": 0.6, "hole_frohlich_coupling": 2.17, "hole_polaron_binding_meV": 46, "hole_polaron_mass_m_e": 0.55, "mean_longitudinal_polar_phonon_meV": 21}, "ground_state": {"method": "r²SCAN+rVV10", "program": "dft", "energy_above_hull_meV_per_atom": 7, "magnetic_order": "none"}, "notes_on_the_results": {"notes": ["ε∞ is 6.38 and ε₀ is too large to be sure of, and 1/ε∞ − 1/ε₀, as a mean over directions, is 0.139. The longitudinal polar modes that screen most lie between 21 and 25 meV.", "Electrons, at a point near k = (0.43, 0, 0): the conductivity mass is 0.38, and α uses ⟨√m⟩² = 0.39. Summed over the polar modes, α is 2.24, and with a mean phonon of 21 meV the length √(ħ/2mω) is 21.9 Å. The polaron is bound by 47.5 meV, and its mass is 0.60. Another valley at a point near k = (0, 1, 0.33), 0.05 eV further from the gap, is left out.", "Holes, at a point near k = (0.52, 0.02, 0): the conductivity mass is 0.33, and α uses ⟨√m⟩² = 0.37. Summed over the polar modes, α is 2.17, and with a mean phonon of 21 meV the length √(ħ/2mω) is 22.1 Å. The polaron is bound by 46.5 meV, and its mass is 0.55. With the band's anisotropy, the coupling is taken to add to the polaron's mass as α = 2.56 would in a round band. By direction and band, the masses run from about 0.20 to 1.2 or more, so one mass stands for them only roughly.", "With so narrow a calculated gap, ε∞ and a light band's mass can be far off, and the polarons' values with them.", "The remaining notes are on the crystal's structure and ground state.", "The crystal's relaxation began in space group Cmc2_1 with 4 atoms in the primitive cell, and ended within 0.03 Å of the higher symmetry of space group Cmcm."]}, "run_times": {"this_property": ["r²SCAN+rVV10 finite-difference Γ-point phonons with their ground state, 2 runs (4 atoms): 14 s (200 k-points) and 24 s (768 k-points) on 16 vCPUs (AMD EPYC).", "r²SCAN DFPT permittivity and Born charges with their ground state (4 atoms, 200 k-points, further k-points of its own for the field's response): 25 s on 4 vCPUs (AMD EPYC).", "r²SCAN+rVV10 single point with band energies, 6 runs (4 atoms, 100 k-points): from 5 s (bands at 8 k-points) to 22 s (bands at 197 k-points) on 4 vCPUs, summing to 57 s.", "Together these used 16 vCPU-minutes."]}}